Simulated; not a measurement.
{"formula": "Mg2IrAu", "space_group": "I4/mmm", "property": "plasma frequency and Fermi velocity", "method": {"name": "r²SCAN", "program": "The DFT code and BoltzTraP2 26.3.1", "known_error": "In our tests on 28 metals, its plasma frequencies missed the measured ones by 13% in the median and were mostly too high, most of all in the magnets Fe and FeSn, at 1.7 and 2.6 times the measured."}, "notes": ["BoltzTraP2 interpolated the bands from 301 irreducible k-points. The sums over the Fermi surface are at 300 K, without spin–orbit coupling. The plasma frequency is Drude's, unscreened. All electrons are taken to have one mean free path λ, which isn't calculated. Correlations that make electrons heavier are left out."], "structure": {"cell": {"a": 4.236, "c": 7.05}, "sites": [["Mg", "4d", 0, 0.5, 0.25], ["Ir", "2a", 0, 0, 0], ["Au", "2b", 0, 0, 0.5]], "relaxed_in": "r²SCAN", "starting_structure": "a calculated one from the Alexandria database"}, "values": {"plasma_frequency_eV": 6.58, "rms_fermi_velocity_1e5_m_per_s": 10.6, "resistivity_times_mean_free_path_1e-16_ohm_m2": 12.5, "lowest_plasma_frequency_eV": 6.18, "highest_plasma_frequency_eV": 7.29, "resistivity_times_mean_free_path_along_best_axis_1e-16_ohm_m2": 9.51, "resistivity_times_mean_free_path_along_worst_axis_1e-16_ohm_m2": 14.7}, "ground_state": {"method": "r²SCAN", "program": "dft", "energy_above_hull_meV_per_atom": 36, "magnetic_order": "none"}, "notes_on_the_results": {"notes": ["The plasma frequency is 6.18 eV in the ab plane and 7.29 along c, with a root mean square of 6.58. On their own k-mesh, these sums have 0.23 states per eV and atom at the Fermi level.", "The resistivity times λ is 14.7 × 10⁻¹⁶ Ω m² in the ab plane and 9.51 along c, with a harmonic mean of 12.5.", "The remaining notes are on the crystal's structure and ground state.", "The crystal lies 36 meV per atom above another structure of this formula, one from Alexandria in space group P4/mmm."]}, "run_times": {"this_property": ["r²SCAN single point with band energies, 3 runs (4 atoms, 9×9×9 k-mesh): from 11 s (bands at 114 k-points) to 16 s (bands at 320 k-points) on 4 vCPUs (Intel Xeon), summing to 39 s.", "BoltzTraP2, band interpolation and Boltzmann transport, 2 runs (4 atoms, 4 bands): 7 s (114 irreducible k-points) and 8 s (301 irreducible k-points) on 4 vCPUs (AMD EPYC).", "Together these used 3.6 vCPU-minutes."]}}